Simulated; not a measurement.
{"material": "amorphous SiO₂/largely crystalline HfO₂ with an oxide layer of 75% Hg and 25% Ta", "family": "dipole layers between amorphous silica and largely crystalline hafnia", "design": {"dopant": "Hg", "codopant": "Ta", "share": 25}, "added_cations_1e14_per_cm2": {"Hg": 5.44, "Ta": 1.81}, "method": "Learned potentials made this structure. NEP89 quenched the two films, and PET-MAD relaxed them, and then, with every mass set to 25 u, melted the middle of the stack at 5000 K, held it at 3200 K for 4.5 ps, cooled it to 1400 K in 9 ps and then to 100 K, and relaxed it. r²SCAN at 500 eV (PAW, Γ point, dipole correction) then relaxed it for up to 12 steps, towards 0.12 eV/Å. Atoms tagged 0 stayed where the potentials put them, and those tagged 2 moved as one body. The undoped stacks' and crystalline oxides' values were calculated beforehand in the DFT code, with the same PAW files. A threshold shift is the vacuum step of a blank, which is the same stack with a layer of HfO₂, less this stack's.", "check_against_measurements": "This method missed its check: for six elements, differences between mean shifts were 0.32 V off, where 0.25 was allowed and predicting no change gives 0.44. That supports a large change's direction, and not its size. The other quantities are unchecked. No measured shift was compared for Hg.", "limits": "There is no silicon channel, gate metal or fixed charge, and the layer was put at the interface by hand. The potentials have no explicit long-range electrostatics. PET-MAD's energies favour large dipoles more than r²SCAN's do, so it probably exaggerates differences between layers. The slab's free faces can set its gap. The melt's height is fixed by an assumed volume for each oxide, which the added thickness mostly repeats.", "note": "This is one small glass. Its step scatters from glass to glass by 0.6 to 1.2 V, depending on the layer, so only the mean of many is a prediction. A state's shares are as the DFT code divides it among the atoms, and another division would give other shares.", "zero_of_the_shifts": "The blank only adds HfO₂ to HfO₂, which should shift nothing, yet its vacuum step lies 0.26 ± 0.05 V from that of the stack with no layer, for an unknown cause. So the zero of these shifts is unsure by about that much, and those from the blank were mostly more negative than the measured ones.", "r2SCAN": {"vacuum_step_hafnia_less_silica_eV": -0.001, "slab_gap_eV": 1.302, "highest_filled_state_shares": {"O": 0.95, "Si": 0.0, "Hf": 0.05, "Ta": 0.0, "Hg": 0.0}, "lowest_empty_state_shares": {"O": 0.5, "Si": 0.04, "Hf": 0.0, "Ta": 0.01, "Hg": 0.44}, "threshold_shift_V": -1.626, "largest_force_left_eV_per_angstrom": 1.06, "dopants": {"Hg": {"effective_coordination_number": 2.48, "oxygen_bond_angstrom": 2.091, "share_of_its_oxygens_on_Si": 0.62, "share_of_its_oxygens_on_Hf": 0.15}, "Ta": {"effective_coordination_number": 4.71, "oxygen_bond_angstrom": 1.912, "share_of_its_oxygens_on_Si": 0.1, "share_of_its_oxygens_on_Hf": 0.6}}, "Si_O_Si_bridges": 42, "oxygens_on_one_Si": 12, "O_O_bonds": 0}, "structure_from_the_learned_potentials": {"cell_angstrom": [10.5, 10.5, 29.0], "elements": "O O O Si O Si Si Si O O O O O O Si O Si Si O O O O O O Si O Si O O Si Si Si O Si O O O Si Si O O O O O O O O Si O O O Si O Si O O O O O O Si O Si O Si O Si O Si O Si O O O O O O O Hf O O O O O O Hf Hf Hf O Hf O Hf O O Hf O O O O O O O O O O Hf O O Hf O O O O Hf O Hf Hf O O O O Hf O Hf O O Hf O O O Hf Hf O O Hf Hf Hf Hf O Hf Hf O O Hf Ta O O O O Hg Hg Hg Hg O O Ta O Hg O Hg O O O", "tags": "1010001111111110011110001100010101011111001110111010111000000010011100001121121121221222111112221212112112221122111122222121122111112122222122211111111111111111111", "positions_angstrom": [[5.73, 10.317, 9.366], [4.009, 0.845, 5.668], [5.825, 0.657, 20.09], [4.506, 9.771, 5.783], [3.148, 3.468, 6.135], [2.521, 4.906, 6.732], [3.651, 4.889, 9.654], [9.259, 1.864, 9.725], [8.591, 9.488, 18.316], [1.381, 7.175, 12.111], [7.482, 1.218, 15.3], [1.333, 9.926, 11.057], [3.258, 6.041, 10.701], [10.074, 5.953, 9.861], [2.338, 9.958, 14.466], [4.399, 2.02, 8.028], [7.486, 9.611, 5.974], [4.825, 1.212, 9.467], [1.715, 2.149, 12.047], [3.59, 0.678, 10.437], [0.02, 2.883, 10.073], [7.993, 0.663, 5.833], [10.472, 0.589, 6.217], [8.596, 8.468, 5.56], [6.291, 9.303, 15.939], [6.239, 7.03, 11.383], [9.773, 7.464, 6.116], [3.448, 8.718, 5.072], [9.188, 4.302, 8.245], [1.302, 3.322, 11.032], [3.411, 1.947, 6.73], [8.698, 5.173, 9.515], [0.634, 7.739, 5.226], [0.535, 5.943, 12.787], [2.069, 1.305, 7.389], [0.884, 4.612, 11.924], [3.454, 8.564, 10.994], [0.012, 9.892, 10.183], [2.379, 7.352, 10.847], [7.835, 2.055, 10.403], [2.666, 6.396, 6.024], [0.243, 10.16, 8.613], [9.741, 8.478, 10.224], [2.651, 3.669, 10.106], [7.826, 4.426, 10.637], [9.349, 5.873, 6.043], [5.736, 9.669, 14.393], [2.89, 10.053, 11.38], [1.552, 7.543, 9.454], [8.902, 1.745, 8.111], [5.461, 2.442, 10.32], [9.834, 4.478, 6.757], [5.298, 5.034, 9.785], [6.824, 3.131, 11.004], [1.079, 5.766, 14.333], [1.863, 9.152, 6.912], [10.144, 7.732, 7.693], [6.03, 9.548, 5.201], [9.42, 3.087, 5.951], [0.948, 4.583, 6.905], [9.185, 1.55, 6.511], [3.348, 5.159, 8.089], [6.199, 6.434, 9.898], [7.209, 9.273, 7.537], [2.166, 7.961, 5.797], [6.557, 3.389, 12.548], [10.45, 7.397, 9.251], [7.647, 6.318, 9.136], [1.078, 0.036, 7.273], [4.611, 9.432, 7.38], [5.838, 8.989, 8.335], [5.655, 7.423, 8.723], [0.624, 9.55, 18.341], [5.688, 5.846, 18.294], [1.712, 4.308, 23.876], [3.37, 9.784, 18.018], [5.917, 7.91, 20.234], [4.151, 0.799, 23.926], [9.878, 0.734, 18.524], [8.543, 2.7, 18.014], [1.747, 2.561, 21.919], [0.53, 2.551, 18.479], [1.711, 0.808, 23.872], [6.964, 7.802, 23.877], [3.158, 0.802, 19.994], [5.588, 4.302, 22.403], [0.34, 4.304, 22.401], [8.257, 6.051, 23.501], [3.091, 4.464, 19.774], [7.264, 2.545, 19.751], [7.481, 4.006, 15.539], [1.939, 6.115, 19.872], [9.824, 1.011, 16.555], [4.154, 4.301, 23.927], [5.588, 0.8, 22.404], [9.401, 0.804, 23.928], [0.573, 4.326, 20.316], [1.749, 9.552, 21.918], [8.379, 0.865, 19.969], [9.404, 4.303, 23.926], [0.643, 6.005, 18.394], [0.614, 7.815, 20.285], [9.72, 2.556, 22.111], [2.706, 0.878, 15.223], [8.614, 6.1, 18.318], [8.255, 9.551, 23.502], [9.725, 9.556, 22.113], [4.472, 2.551, 22.113], [7.244, 9.476, 19.844], [5.904, 10.398, 17.132], [6.998, 6.053, 21.917], [9.723, 6.053, 22.107], [2.987, 7.655, 19.195], [4.716, 4.195, 18.601], [10.313, 4.436, 16.592], [9.8, 4.336, 18.648], [8.254, 2.553, 23.503], [4.473, 9.55, 22.11], [7.0, 9.547, 21.92], [6.963, 4.305, 23.873], [1.713, 7.802, 23.87], [4.59, 0.879, 18.404], [1.749, 6.05, 21.914], [9.78, 7.826, 18.582], [8.4, 7.791, 20.136], [4.474, 6.05, 22.11], [0.337, 0.806, 22.403], [8.268, 4.285, 20.028], [9.765, 2.836, 14.453], [5.767, 4.195, 20.306], [2.064, 9.567, 19.707], [2.006, 2.524, 19.763], [9.405, 7.801, 23.923], [0.661, 0.758, 20.273], [0.34, 7.802, 22.398], [5.592, 7.8, 22.403], [3.004, 6.05, 23.499], [3.003, 2.552, 23.502], [4.153, 7.8, 23.927], [7.103, 6.137, 19.717], [3.005, 9.549, 23.501], [6.997, 2.551, 21.92], [6.96, 0.801, 23.873], [3.593, 7.987, 17.061], [0.883, 5.943, 16.217], [2.838, 8.71, 15.372], [10.405, 7.469, 16.499], [0.758, 9.896, 14.114], [5.411, 8.002, 16.454], [5.88, 1.893, 14.121], [1.047, 1.982, 14.82], [3.627, 2.343, 12.96], [8.312, 5.15, 14.094], [7.796, 8.744, 15.792], [2.705, 6.128, 16.788], [8.627, 2.504, 15.929], [9.573, 0.561, 10.629], [9.526, 9.427, 15.045], [3.118, 10.126, 12.983], [5.974, 8.35, 12.877], [9.455, 6.283, 12.87], [3.395, 2.539, 18.159], [5.904, 2.596, 18.256]]}, "structure_after_r2SCAN": {"cell_angstrom": [10.5, 10.5, 29.0], "elements": "O O O Si O Si Si Si O O O O O O Si O Si Si O O O O O O Si O Si O O Si Si Si O Si O O O Si Si O O O O O O O O Si O O O Si O Si O O O O O O Si O Si O Si O Si O Si O Si O O O O O O O Hf O O O O O O Hf Hf Hf O Hf O Hf O O Hf O O O O O O O O O O Hf O O Hf O O O O Hf O Hf Hf O O O O Hf O Hf O O Hf O O O Hf Hf O O Hf Hf Hf Hf O Hf Hf O O Hf Ta O O O O Hg Hg Hg Hg O O Ta O Hg O Hg O O O", "tags": "1010001111111110011110001100010101011111001110111010111000000010011100001121121121221222111112221212112112221122111122222121122111112122222122211111111111111111111", "positions_angstrom": [[5.813, 10.297, 9.362], [4.009, 0.845, 5.668], [7.009, 0.534, 19.732], [4.506, 9.771, 5.783], [3.148, 3.468, 6.135], [2.521, 4.906, 6.732], [3.772, 4.857, 9.588], [9.405, 1.764, 9.724], [9.78, 9.286, 17.791], [1.564, 7.232, 11.878], [8.025, 0.94, 15.283], [1.51, 10.028, 11.008], [3.42, 6.006, 10.644], [10.084, 5.934, 9.852], [3.174, 10.155, 14.144], [4.399, 2.02, 8.028], [7.486, 9.611, 5.974], [4.924, 1.185, 9.33], [2.132, 2.263, 12.089], [3.632, 0.765, 10.207], [0.289, 2.638, 10.016], [7.993, 0.663, 5.833], [10.472, 0.589, 6.217], [8.596, 8.468, 5.56], [7.312, 9.131, 15.699], [6.266, 6.922, 11.351], [9.773, 7.464, 6.116], [3.448, 8.718, 5.072], [9.188, 4.302, 8.245], [1.517, 3.25, 10.943], [3.411, 1.947, 6.73], [8.708, 5.19, 9.499], [0.634, 7.739, 5.226], [0.928, 5.908, 12.603], [2.069, 1.305, 7.389], [1.0, 4.606, 11.628], [3.556, 8.587, 10.584], [0.152, 9.853, 10.196], [2.543, 7.33, 10.608], [8.141, 2.142, 10.646], [2.666, 6.396, 6.024], [0.243, 10.16, 8.613], [9.972, 8.408, 10.274], [2.868, 3.579, 10.026], [7.791, 4.486, 10.663], [9.349, 5.873, 6.043], [6.515, 9.71, 14.236], [3.113, 10.049, 11.14], [1.66, 7.369, 9.244], [8.902, 1.745, 8.111], [5.724, 2.392, 10.059], [9.834, 4.478, 6.757], [5.41, 4.97, 9.685], [6.913, 3.112, 10.895], [1.882, 5.595, 13.847], [1.863, 9.152, 6.912], [10.144, 7.732, 7.693], [6.03, 9.548, 5.201], [9.42, 3.087, 5.951], [0.948, 4.583, 6.905], [9.185, 1.55, 6.511], [3.348, 5.159, 8.089], [6.242, 6.413, 9.843], [7.209, 9.273, 7.537], [2.166, 7.961, 5.797], [6.199, 3.113, 12.419], [10.543, 7.339, 9.21], [7.676, 6.32, 9.064], [1.078, 0.036, 7.273], [4.611, 9.432, 7.38], [5.838, 8.989, 8.335], [5.655, 7.423, 8.723], [1.798, 9.385, 17.839], [6.942, 5.643, 17.788], [2.908, 4.136, 23.396], [4.469, 9.741, 17.561], [7.076, 7.71, 19.744], [5.347, 0.627, 23.446], [11.023, 0.531, 18.071], [9.681, 2.586, 17.634], [2.943, 2.39, 21.439], [1.704, 2.353, 17.955], [2.907, 0.636, 23.392], [8.16, 7.631, 23.397], [4.334, 0.664, 19.622], [6.784, 4.131, 21.923], [1.536, 4.133, 21.92], [9.453, 5.88, 23.02], [4.299, 4.357, 19.183], [8.441, 2.373, 19.35], [8.137, 3.814, 15.515], [3.129, 5.955, 19.398], [10.65, 0.844, 16.109], [5.35, 4.129, 23.447], [6.784, 0.629, 21.924], [10.597, 0.632, 23.448], [1.808, 4.152, 19.806], [2.945, 9.381, 21.438], [9.54, 0.661, 19.46], [10.6, 4.131, 23.446], [1.841, 5.837, 17.882], [1.806, 7.657, 19.798], [10.916, 2.384, 21.63], [3.637, 1.165, 14.646], [9.809, 5.905, 17.857], [9.451, 9.379, 23.022], [10.921, 9.384, 21.633], [5.668, 2.379, 21.633], [8.332, 9.305, 19.27], [7.185, 9.877, 17.187], [8.194, 5.882, 21.437], [10.919, 5.882, 21.627], [4.105, 7.512, 18.62], [5.965, 4.006, 18.085], [11.431, 4.26, 16.11], [10.973, 4.163, 18.204], [9.45, 2.381, 23.023], [5.669, 9.378, 21.63], [8.196, 9.376, 21.439], [8.159, 4.133, 23.393], [2.909, 7.63, 23.39], [5.728, 0.713, 18.114], [2.945, 5.878, 21.434], [10.946, 7.656, 18.147], [9.546, 7.64, 19.625], [5.67, 5.879, 21.63], [1.533, 0.635, 21.923], [9.494, 4.113, 19.617], [10.25, 2.635, 14.158], [6.963, 4.016, 19.807], [3.196, 9.437, 19.261], [3.168, 2.397, 19.273], [10.601, 7.63, 23.443], [1.84, 0.59, 19.771], [1.536, 7.63, 21.918], [6.788, 7.629, 21.923], [4.2, 5.878, 23.019], [4.199, 2.381, 23.021], [5.349, 7.628, 23.447], [8.288, 5.958, 19.259], [4.201, 9.378, 23.021], [8.193, 2.38, 21.44], [8.156, 0.63, 23.393], [4.505, 7.959, 16.558], [1.913, 5.837, 15.761], [3.748, 8.905, 14.972], [11.419, 7.351, 16.02], [1.585, 10.114, 13.916], [6.311, 7.861, 15.918], [6.768, 1.407, 13.682], [1.755, 2.166, 14.729], [4.125, 2.607, 12.436], [8.982, 5.17, 14.367], [8.678, 8.474, 15.193], [3.753, 6.11, 16.081], [9.29, 2.239, 15.7], [9.594, 0.428, 10.628], [10.417, 9.291, 14.651], [3.799, 10.153, 12.58], [6.356, 8.279, 12.805], [9.934, 6.303, 13.021], [4.579, 2.351, 17.717], [7.104, 2.332, 17.806]]}, "run_times": ["melt and quench of 2 cells with the learned potential PET-MAD, 64 runs (163 atoms): 2,090 to 4,747 s each on 4 vCPUs (AMD EPYC, Intel Xeon).", "r²SCAN relaxation, 121 runs (163 atoms): 178 to 1,068 s each on 16 vCPUs (AMD EPYC, Intel Xeon).", "HSE06 single point, 3 runs (163 atoms): 569 to 988 s each on 16 vCPUs (AMD EPYC, Intel Xeon)."]}